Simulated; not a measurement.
{"formula": "Ca3AlP3", "space_group": "Pnma", "property": "surface energy and band edges", "of": {"face": "(1 0 1)", "termination": "Ca (out of CaP), with P (out of CaP) at 0.33 Å and Ca at 0.44 Å beneath it as cut"}, "method": {"name": "r²SCAN on a slab, with HSE06 for the band edges that are marked so", "program": "dft", "known_error": "In our tests on ten faces, ionisation energies were on average 0.4 eV off in HSE06 and 0.8 in r²SCAN, and up to 1.1 and 1.7 too low (MgO), and seven faces' affinities 0.3 and 0.4 eV off on average, and up to 0.9 and 1.2; the surface energy is untested."}, "notes": ["The band edges are the crystal's own, and leave out the face's states in the gap.", "The cut isn't flat, but goes round some atoms.", "The slab is bare and stoichiometric. A learned potential (PET-OMat) chose its cut and starting positions, from which r²SCAN relaxed it, with its middle held. A reconstruction may have been missed.", "The remaining notes are on the crystal's structure and ground state.", "The gap in r²SCAN is typically 20 to 30% too narrow, by our tests."], "caution": "The crystal's structure or ground state is in some doubt; see the notes after the results.", "values": {"surface_energy_J_per_m2": 0.78, "ionisation_energy_eV": 3.07, "electron_affinity_eV": 1.87, "ionisation_energy_hse06_eV": 3.3, "electron_affinity_hse06_eV": 1.75, "gap_at_face_eV": 0.94, "filled_surface_states_above_valence_top_eV": 0.27, "tensile_surface_stress_averaged_over_directions_N_per_m": -0.2, "outer_atoms_move_out_from_slab_middle_A": {"Ca": 0.04}}, "structure": {"cell": {"a": 11.985, "b": 4.072, "c": 13.081}, "sites": [["Ca", "4c", 0.0716, 0.25, 0.1043], ["Ca", "4c", 0.2732, 0.25, 0.2902], ["Ca", "4c", 0.3548, 0.25, 0.001], ["Al", "4c", 0.0568, 0.25, 0.7027], ["P", "4c", 0.0414, 0.25, 0.3506], ["P", "4c", 0.0976, 0.25, 0.8822], ["P", "4c", 0.24, 0.25, 0.6271]], "relaxed_in": "r²SCAN", "starting_structure": "a calculated one from the Alexandria database", "slab": {"atoms": 84, "thickness_A": 26.5, "surface_cell": {"a": 4.07, "b": 17.74, "gamma": 90.0}}}, "ground_state": {"method": "r²SCAN", "program": "dft", "energy_above_hull_meV_per_atom": 0, "magnetic_order": "none"}, "notes_on_the_results": {"notes": ["The cut breaks 13.8 Ca–P (2.89 to 3.05 Å) bonds per nm², besides 2.8 Ca–P (3.45 Å) contacts, for the two new faces together.", "The remaining notes are on the crystal's structure and ground state.", "Learned potentials relaxed some other structures of this formula and put them higher, and DFT didn't calculate them, so one may still be lower."]}, "run_times": {"this_property": ["The learned potential PET-OMat, first guess at the structure, which DFT may not use (28 atoms): 8 s on 4 vCPUs (AMD EPYC).", "The learned potential PET-OMat, screening and relaxations of candidate slabs, 4 runs: from 44 s (at most 128 atoms, 1 face) to 13 min (at most 128 atoms, 12 faces) on 16 vCPUs, summing to 18 min.", "r²SCAN relaxation in a fixed cell, 6 runs (cell with vacuum): from 17 s (28 atoms, 8 k-points, 4 steps) to 96 s (84 atoms, 12 k-points, 5 steps) on 16 vCPUs (AMD EPYC), summing to 3.7 min.", "r²SCAN single point, 6 runs (28 atoms): from 16 s (3 k-points, cell with vacuum) to 41 s (10 k-points, cell with vacuum) on 4 vCPUs (AMD EPYC), summing to 2.6 min.", "r²SCAN single point, 7 runs: from 8 s (56 atoms, 4 k-points, cell with vacuum) to 61 s (84 atoms, 14 k-points, cell with vacuum) on 16 vCPUs (AMD EPYC), summing to 2.7 min.", "r²SCAN single point with band energies, 3 runs (bands at 21 k-points, cell with vacuum): from 61 s (56 atoms, 21 k-points) to 2.0 min (84 atoms, 14 k-points) on 16 vCPUs, summing to 4.3 min.", "r²SCAN single point with band energies, 2 runs (28 atoms, bands at 1 k-point): 13 s (12 k-points) and 17 s (24 k-points) on 4 vCPUs (AMD EPYC).", "HSE06 single point (28 atoms, 24 k-points): 23 s on 32 vCPUs (AMD EPYC).", "HSE06 single point, 3 runs (cell with vacuum): from 24 s (28 atoms, 3 k-points) to 90 s (56 atoms, 4 k-points) on 16 vCPUs (AMD EPYC), summing to 2.6 min.", "Together these used 8.9 vCPU-hours.", "These runs were for 3 cuts of its faces together."]}}